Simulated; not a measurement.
{"formula": "Cs(NH3)2Cl", "space_group": "C2/c", "property": "band gap", "method": {"name": "HSE06, without phonons or spin–orbit coupling, but for the values that name the coupling", "program": "dft"}, "structure": {"cell": {"a": 6.958, "b": 12.644, "c": 6.49, "beta": 113.22}, "sites": [["Cs", "4e", 0, 0.2114, 0.25], ["N", "8f", 0.2405, 0.0673, 0.7087], ["H", "8f", 0.0865, 0.0502, 0.6612], ["H", "8f", 0.1834, 0.503, 0.2795], ["H", "8f", 0.21, 0.4041, 0.1315], ["Cl", "4e", 0, 0.6735, 0.25]], "relaxed_in": "r²SCAN+rVV10", "starting_structure": "a calculated one from the Alexandria database"}, "values": {"band_gap_eV": 5.91, "gap_type": "direct", "valence_top_at": "Γ", "conduction_bottom_at": "Γ", "least_direct_gap_eV": 5.91, "band_gap_with_spin_orbit_eV": 5.9}, "ground_state": {"method": "r²SCAN+rVV10", "program": "dft", "energy_above_hull_meV_per_atom": 27, "band_gap_eV": 4.98, "magnetic_order": "none"}, "notes_on_the_results": {"notes": ["The gap with spin–orbit coupling is HSE06's, less the 0.01 eV that the coupling takes from the gap in r²SCAN on this structure."], "on_the_method": {"known_error": "In our tests on ten ionic halides to which it gave 4 to 6 eV, HSE06 was 1.1 to 2.6 eV narrower than the measured band gap."}}, "run_times": {"this_property": ["HSE06 single point with band energies (20 atoms, 3×3×3 k-mesh, bands at 5 k-points): 8 s on 16 vCPUs (AMD EPYC).", "r²SCAN single point (20 atoms, 36 k-points): 5 s on 4 vCPUs (AMD EPYC).", "r²SCAN single point (20 atoms, 135 k-points): 9 s on 16 vCPUs (Intel Xeon).", "r²SCAN single point with band energies (20 atoms, 36 k-points, bands at 98 k-points): 8 s on 16 vCPUs (Intel Xeon).", "r²SCAN single point with band energies (20 atoms, 36 k-points, bands at 6 k-points): 4 s on 4 vCPUs (AMD EPYC).", "r²SCAN+SOC single point with band energies (20 atoms, 36 k-points, with a search for the band edges over many further k-points): 10 s on 16 vCPUs (Intel Xeon).", "Together these used 9.9 vCPU-minutes.", "Of these, the runs added for a study of the band edges with spin–orbit coupling (methods run: r²SCAN, r²SCAN+SOC) used 7.8 vCPU-minutes.", "A calculation may also rest on runs that weren't added for it."]}}